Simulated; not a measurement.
{"formula": "BaNi3V2O8(OH)2", "space_group": "R-3m", "property": "electric field gradients and quadrupole couplings", "method": {"name": "r²SCAN+U (U = 2.4 eV on Ni and 1 eV on V)", "program": "our DFT code", "known_error": "In our tests on 74 crystals, none a known magnet or with a U, 83 quadrupole couplings lay typically 10% from the measured ones, but small ones can be far off, and in four salts with nearly degenerate d orbitals Fe's Mössbauer splittings were mostly 1.6 to 3 times too large."}, "notes": ["The gradients are for atoms at rest. Vzz is the tensor's principal value of largest size. A coupling is the size of eQVzz/h, for the isotope's tabulated quadrupole moment Q (Stone, IAEA, INDC(NDS)-0833, 2021). A site's number counts its element's sites in the structure's order.", "The gradient at Ni is less sure than the known error says. In our repeats of gradients over 0.3 × 10²¹ V/m² that passed our other checks, our DFT code's and VASP's sizes differed by over a quarter at 17 of 48 sites of Ni and 12 of 44 of Ir, against 4% of all others.", "The gradients are those of the magnetic state, whose order, uneven filling of the orbitals or slight distortion can give a site a gradient or an asymmetry that the structure's symmetry forbids. Where it makes a site's atoms differ, the largest is given. An NQR line leaves out the hyperfine field of that order, which would split it.", "Our tests had no ²H. Where water or a CH₃, NH₃ or NH₄ group turns, a measured coupling is an average, and can be far smaller.", "The remaining notes are on the crystal's structure and ground state.", "In our tests on oxides of divalent Mn or Ni, the gap in r²SCAN with a U was mostly too narrow, by up to 1.8 eV.", "r²SCAN+U can choose the wrong magnetic order, or give one to a crystal that really has none."], "caution": "Some of these results are doubtful; see the notes after them.", "structure": {"cell": {"a": 5.868, "c": 20.981}, "sites": [["Ba", "3a", 0, 0, 0], ["Ni", "9d", 0.5, 0, 0.5], ["V", "6c", 0, 0, 0.4153], ["O", "6c", 0, 0, 0.2123], ["O", "6c", 0, 0, 0.336], ["O", "18h", 0.1632, 0.8368, 0.5593], ["H", "6c", 0, 0, 0.2592]], "relaxed_in": "r²SCAN+U (U = 2.4 eV on Ni and 1 eV on V)", "starting_structure": "a calculated one from the Materials Project"}, "values": {"sites": {"Ba": {"Vzz_1e21_V_per_m2": -17.6, "asymmetry": 0.0, "isotope": "137Ba", "quadrupole_coupling_size_MHz": 100, "highest_NQR_line_MHz": 50.2}, "Ni": {"Vzz_1e21_V_per_m2": -9.24, "asymmetry": 0.09, "isotope": "61Ni", "quadrupole_coupling_size_MHz": 36.2, "highest_NQR_line_MHz": 18.1}, "V": {"Vzz_1e21_V_per_m2": -0.55, "asymmetry": 0.05, "Vzz_axis": "along c (towards a neighbouring O)", "isotope": "51V", "quadrupole_coupling_size_MHz": 0.686, "highest_NQR_line_MHz": 0.147}, "O1": {"Vzz_1e21_V_per_m2": 9.16, "asymmetry": 0.01, "isotope": "17O", "quadrupole_coupling_size_MHz": 5.67, "highest_NQR_line_MHz": 1.7}, "O2": {"Vzz_1e21_V_per_m2": 1.75, "asymmetry": 0.01, "isotope": "17O", "quadrupole_coupling_size_MHz": 1.08, "highest_NQR_line_MHz": 0.324}, "O3": {"Vzz_1e21_V_per_m2": -3.31, "asymmetry": 0.88, "isotope": "17O", "quadrupole_coupling_size_MHz": 2.05, "highest_NQR_line_MHz": 0.553}, "H": {"Vzz_1e21_V_per_m2": 3.2, "asymmetry": 0.0, "isotope": "2H", "quadrupole_coupling_size_MHz": 0.221, "highest_NQR_line_MHz": 0.166}}}, "ground_state": {"method": "r²SCAN+U", "program": "our DFT code", "energy_above_hull_meV_per_atom": 0, "magnetic_order": "antiferromagnetic"}, "notes_on_the_results": {"notes": ["Among the atoms of V, Vzz lies along 2 different directions.", "By Löwdin's projections, V's d orbitals hold 3.24 electrons, and dxy + dx²−y² − (dxz + dyz)/2 − dz² is −0.11, with z along the axis of Vzz. These counts move charge from anions to cations, so they compare only between sites with like neighbours, and to about 0.03 electron. A positive imbalance makes Vzz more positive, but uneven p orbitals, which aren't counted, often outweigh it.", "Where the asymmetry is near 1, Vzz's sign and axis say little.", "The remaining notes are on the crystal's structure and ground state.", "The crystal's relaxation began in space group C2/m with 18 atoms in the primitive cell, and ended within 0.03 Å of the higher symmetry of space group R-3m."]}, "run_times": {"this_property": ["Our DFT code, r²SCAN+U single point with electric field gradients (36 atoms, 96 k-points, spin-polarised): 2.1 min on 16 vCPUs (AMD EPYC).", "Our DFT code, r²SCAN+U single point (36 atoms, 96 k-points, spin-polarised): 3.1 min on 16 vCPUs (AMD EPYC).", "Together these used 82 vCPU-minutes."]}}